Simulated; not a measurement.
{"formula": "Ra2AgBr6", "space_group": "P2_1/c", "property": "electric field gradients and quadrupole couplings", "method": {"name": "r²SCAN+rVV10", "program": "dft", "known_error": "In our tests on 74 crystals, none a known magnet or with a U, 83 quadrupole couplings lay typically 10% from the measured ones, but small ones can be far off, and in four salts with nearly degenerate d orbitals Fe's Mössbauer splittings were mostly 1.6 to 3 times too large."}, "notes": ["The gradients are for atoms at rest. Vzz is the tensor's principal value of largest size. A coupling is the size of eQVzz/h, for the isotope's tabulated quadrupole moment Q (Stone, IAEA, INDC(NDS)-0833, 2021). A site's number counts its element's sites in the structure's order.", "We haven't compared a gradient at Ra with measurement, so the known error doesn't cover it.", "The gradients are those of the magnetic state, whose order, uneven filling of the orbitals or slight distortion can give a site a gradient or an asymmetry that the structure's symmetry forbids. Where it makes a site's atoms differ, the largest is given. An NQR line leaves out the hyperfine field of that order, which would split it.", "The values leave out spin–orbit coupling.", "The remaining notes are on the crystal's structure and ground state.", "Nearly all the compounds of Ra from which the hull is built are copies of like elements' compounds, so a missing competing phase is likelier than usual.", "Without a U, the gap in r²SCAN+rVV10 of a compound with moments on an open d shell can be several times too narrow.", "r²SCAN+rVV10 can choose the wrong magnetic order, or give one to a crystal that really has none."], "caution": "The crystal's structure or ground state is in some doubt; see the notes after the results.", "structure": {"cell": {"a": 6.804, "b": 8.811, "c": 12.185, "beta": 123.11}, "sites": [["Ag", "2a", 0, 0, 0], ["Ra", "4e", 0.2961, 0.1133, 0.7381], ["Br", "4e", 0.1707, 0.0104, 0.2503], ["Br", "4e", 0.2203, 0.6825, 0.0471], ["Br", "4e", 0.3683, 0.1589, 0.0405]], "relaxed_in": "r²SCAN+rVV10", "starting_structure": "a guess, made by putting other elements into another crystal's structure, with its cell estimated from like compounds, by learned potentials and a fit to DFT's volumes"}, "values": {"sites": {"Ag": {"Vzz_1e21_V_per_m2": -5.33, "asymmetry": 0.15}, "Ra": {"Vzz_1e21_V_per_m2": 7.72, "asymmetry": 0.72}, "Br1": {"Vzz_1e21_V_per_m2": 25.5, "asymmetry": 0.13, "Vzz_axis": "towards a neighbouring Ag", "isotope": "79Br", "quadrupole_coupling_size_MHz": 190, "highest_NQR_line_MHz": 95.4}, "Br2": {"Vzz_1e21_V_per_m2": -6.53, "asymmetry": 0.38, "Vzz_axis": "at 65° to its shortest bond (to Ag)", "isotope": "79Br", "quadrupole_coupling_size_MHz": 48.7, "highest_NQR_line_MHz": 24.9}, "Br3": {"Vzz_1e21_V_per_m2": 22.7, "asymmetry": 0.18, "Vzz_axis": "towards a neighbouring Ag", "isotope": "79Br", "quadrupole_coupling_size_MHz": 169, "highest_NQR_line_MHz": 85.2}}}, "ground_state": {"method": "r²SCAN+rVV10", "program": "dft", "energy_above_hull_meV_per_atom": 13, "magnetic_order": "ferromagnetic", "kind_of_order_is_decided_in_this_method": false}, "notes_on_the_results": {"notes": ["By Löwdin's projections, Br1's p orbital along the axis of Vzz holds 1.67 electrons, and the two across it 1.85 each on average; Br2's p orbital along the axis of Vzz holds 1.86 electrons, and the two across it 1.81 each on average; Br3's p orbital along the axis of Vzz holds 1.69 electrons, and the two across it 1.84 each on average. These counts move charge from anions to cations, so they compare only between sites with like neighbours, and to about 0.03 electron. In our tests an imbalance of under 0.2 electron followed the gradient poorly.", "The remaining notes are on the crystal's structure and ground state.", "The magnetic order is undecided, since the lowest states are too close to rank with confidence.", "The gap depends on the order: in r²SCAN+rVV10 and on the same k-points, another state, with opposed spins and no net moment, has a gap that is 0.10 eV wider."]}, "run_times": {"this_property": ["r²SCAN+rVV10 single point with electric field gradients (18 atoms, 72 k-points, spin-polarised): 56 s on 16 vCPUs (Intel Xeon).", "r²SCAN+rVV10 single point (18 atoms, 72 k-points, spin-polarised): 2.0 min on 16 vCPUs (Intel Xeon).", "Together these used 47 vCPU-minutes."]}}